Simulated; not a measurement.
{"formula": "C15H17NO", "space_group": "P2_1", "property": "refractive index and optical absorption", "method": {"name": "r²SCAN+rVV10 by independent particles, moved to HSE06's gap, without excitons, local fields, phonons or spin–orbit coupling", "program": "dft", "known_error": "In our tests on three crystals of molecules or rare-gas atoms the refractive index was 6 to 9% too high, partly because their relaxed cells are denser than the measured ones."}, "notes": ["Local fields, which are strong in a molecule or a molecular ion, would lower the index most along its bonds, and can halve the birefringence, though they hardly changed a carbonate's.", "The onsets rest on HSE06's gap, which is too narrow in such crystals, and leave out excitons, which lower a real edge and so take back much of that error, or reverse it. In our two tests, that gap lay 0.3 and 0.4 eV above the measured edge of absorption.", "Coordinates of k are in the reciprocal axes of the conventional cell.", "The remaining notes are on the crystal's structure and ground state.", "In a crystal of molecules, the gap in r²SCAN+rVV10 was typically 35 to 45% narrower than by G₀W₀ in our tests."], "values": {"refractive_index_at_long_wavelengths": 1.7, "electronic_permittivity": 2.89, "refractive_index_at_589_nm": 1.73, "refractive_index_at_589_nm_by_polarisation": {"along b": 1.66, "nearly perpendicular to the ab plane": 1.73, "at 6° from a": 1.8}, "birefringence_at_long_wavelengths": 0.12, "birefringence_at_589_nm": 0.135, "abbe_number": 33, "onset_of_direct_absorption_at_1_per_μm_eV": 4.89, "onset_above_band_gap_eV": 0.06, "onset_of_direct_absorption_at_10_per_μm_eV": 5.1, "direct_absorption_at_589_nm_per_μm": 0, "efficiency_of_an_ideal_solar_cell_0.5_μm_thick_by_direct_absorption_percent": 0.0}, "structure": {"cell": {"a": 8.413, "b": 5.717, "c": 13.063, "beta": 108.82}, "sites": [["C", "2a", 0.0099, -0.0092, 0.3972], ["C", "2a", 0.0315, 0.9908, 0.2857], ["C", "2a", 0.0894, 0.8008, 0.7834], ["C", "2a", 0.136, 0.3794, 0.0363], ["C", "2a", 0.1529, 0.549, 0.642], ["C", "2a", 0.1563, 0.5637, 0.7586], ["C", "2a", 0.2255, 0.3518, 0.2866], ["C", "2a", 0.2577, 0.457, 0.3877], ["C", "2a", 0.2944, 0.0101, 0.1139], ["C", "2a", 0.301, 0.2785, 0.1127], ["C", "2a", 0.3374, 0.376, 0.227], ["C", "2a", 0.404, 0.5832, 0.4344], ["C", "2a", 0.4365, 0.3493, 0.0642], ["C", "2a", 0.4857, 0.5, 0.2774], ["C", "2a", 0.4811, 0.1016, 0.6212], ["H", "2a", 0.0293, 0.35, 0.0643], ["H", "2a", 0.081, 0.8378, 0.2568], ["H", "2a", 0.0971, 0.9627, 0.4778], ["H", "2a", 0.109, 0.2981, 0.9568], ["H", "2a", 0.1486, 0.5678, 0.0277], ["H", "2a", 0.1644, 0.4379, 0.4284], ["H", "2a", 0.1899, 0.9449, 0.1376], ["H", "2a", 0.2487, 0.4685, 0.8226], ["H", "2a", 0.2497, 0.588, 0.6063], ["H", "2a", 0.2796, 0.9447, 0.0327], ["H", "2a", 0.3649, 0.1972, 0.586], ["H", "2a", 0.4106, 0.9384, 0.1697], ["H", "2a", 0.3992, 0.2854, 0.9811], ["H", "2a", 0.4294, 0.6651, 0.5129], ["H", "2a", 0.422, 0.0205, 0.7637], ["H", "2a", 0.4488, 0.5389, 0.0623], ["H", "2a", 0.4404, 0.7765, 0.8925], ["O", "2a", 0.1486, 0.9917, 0.8139], ["N", "2a", 0.0735, 0.2212, 0.2479]], "relaxed_in": "r²SCAN+rVV10", "starting_structure": "a measured one from the Crystallography Open Database"}, "ground_state": {"method": "r²SCAN+rVV10", "program": "dft", "energy_above_hull_meV_per_atom": 217, "magnetic_order": "none"}, "notes_on_the_results": {"notes": ["Every transition is moved up by 0.97 eV, which makes the least direct gap 4.89 eV, as in HSE06. The band gap in HSE06 is 4.83 eV, and without phonons nothing is absorbed between the two.", "The transition across r²SCAN+rVV10's least direct gap, at a point near k = (0.42, 0, 0.08), is weak: its Kane energy 2|p|²/m is 0.34 eV, as a mean over polarisations. The first transition at that point whose mean Kane energy is 1 eV or more lies 0.79 eV higher.", "Some polarisation reaches 1 per μm at 4.89 eV, and at 5.06 eV all of them do, a spread of 0.17 eV. The first polarisation lies at 54° from a and the last along b, 90° apart.", "Up to 12 eV, the mean ε₂, smoothed by 0.1 eV, has peaks of 3.4 at 6.1 eV, 1.9 at 7.0 eV and 1.7 at 9.5 eV."]}, "run_times": {"this_property": ["HSE06 single point with band energies (68 atoms, 12 k-points, bands at 7 k-points): 55 s on 16 vCPUs (AMD EPYC).", "r²SCAN+rVV10 single point with independent-particle optics (68 atoms, 36 k-points, 18-point k-mesh for the optics, 241 bands, k·p interpolation between the k-points): 46 s on 16 vCPUs (AMD EPYC).", "r²SCAN+rVV10 single point with independent-particle optics (68 atoms, 36 k-points, 1 k-point for the optics, 99 empty bands): 46 s on 16 vCPUs (AMD EPYC).", "Together these used 39 vCPU-minutes."]}}